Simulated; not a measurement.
{"series": "Permittivity and gap: a (hkl) superlattice of perovskite BaTiO₃ and BaSnO₃, with 1 and 1 planes of cations in turn, stress-free", "what_changes": "the layers' plane", "about": "These values are gathered from the members' own records, and the series may have further members that aren't given here. A pair of members is compared in the methods that have both. The methods disagree on it if two put it in opposite orders, each by more than any stated margin, and it's otherwise too close to tell if one is within that margin. Signs are counted likewise. A percentage is null where the mean size is within the margin. Agreement between methods doesn't show that they're right.", "quantities": [{"quantity": "1000 over the static permittivity normal to the layers", "methods_and_checks": ["DFT in VASP at 0 K, in small ordered cells, from structures that the learned potential PET-MAD proposed. Each functional has its own relaxations. A ferroelectric cell's permittivity is that of one frozen domain. So a dopant or strain that makes it more polar can lower it here, and yet raise it at room temperature, by bringing the Curie point nearer. No such permittivity has a check against measurements. Of the checks against measurements that bear on such cells, r²SCAN+rVV10 passed 2 and missed 2, as the members' records say. None was of a superlattice."], "members": [{"member": "(001)", "note": "By formal charges, its ions' shifts give a polarisation in µC/cm² of 14.5 in r²SCAN+rVV10, 15.2 in PBEsol and 13.1 in the LDA.", "r²SCAN+rVV10": 38.7, "PBEsol": 34.3, "LDA": 36.0}, {"member": "(110)", "note": "By formal charges, its ions' shifts give a polarisation in µC/cm² of 13 in r²SCAN+rVV10, 13.7 in PBEsol and 12.2 in the LDA.", "r²SCAN+rVV10": 34.4, "PBEsol": 30.7, "LDA": 33.5}, {"member": "(111)", "r²SCAN+rVV10": 34.5, "PBEsol": 30.9, "LDA": 34.5}], "agreement": {"margin": 0.5, "all methods": {"on_each_member's_sign": {"agree": 3, "disagree": 0}, "on_each_pair's_order": {"agree": 2, "disagree": 0, "too_close_to_tell": 1}}, "PBEsol against r²SCAN+rVV10": {"on_each_member's_sign": {"agree": 3, "disagree": 0}, "on_each_pair's_order": {"agree": 2, "disagree": 0, "too_close_to_tell": 1}, "mean_difference": -3.9, "mean_absolute_difference_as_percent_of_the_mean_size": 10.9, "mean_absolute_difference_in_changes_between_members_as_percent_of_their_mean_size": 18.6}, "LDA against r²SCAN+rVV10": {"on_each_member's_sign": {"agree": 3, "disagree": 0}, "on_each_pair's_order": {"agree": 2, "disagree": 0, "too_close_to_tell": 1}, "mean_difference": -1.2, "mean_absolute_difference_as_percent_of_the_mean_size": 3.3, "mean_absolute_difference_in_changes_between_members_as_percent_of_their_mean_size": 62.8}}}, {"quantity": "1000 over the mean static permittivity", "methods_and_checks": ["DFT in VASP at 0 K, in small ordered cells, from structures that the learned potential PET-MAD proposed. Each functional has its own relaxations. A ferroelectric cell's permittivity is that of one frozen domain. So a dopant or strain that makes it more polar can lower it here, and yet raise it at room temperature, by bringing the Curie point nearer. No such permittivity has a check against measurements. Of the checks against measurements that bear on such cells, r²SCAN+rVV10 passed 2 and missed 2, as the members' records say. None was of a superlattice."], "members": [{"member": "(001)", "note": "By formal charges, its ions' shifts give a polarisation in µC/cm² of 14.5 in r²SCAN+rVV10, 15.2 in PBEsol and 13.1 in the LDA.", "r²SCAN+rVV10": 42.1, "PBEsol": 37.7, "LDA": 36.1}, {"member": "(110)", "note": "By formal charges, its ions' shifts give a polarisation in µC/cm² of 13 in r²SCAN+rVV10, 13.7 in PBEsol and 12.2 in the LDA.", "r²SCAN+rVV10": 38.8, "PBEsol": 34.5, "LDA": 36.6}, {"member": "(111)", "r²SCAN+rVV10": 34.5, "PBEsol": 30.9, "LDA": 34.5}], "agreement": {"margin": 0.5, "all methods": {"on_each_member's_sign": {"agree": 3, "disagree": 0}, "on_each_pair's_order": {"agree": 2, "disagree": 0, "too_close_to_tell": 1}}, "PBEsol against r²SCAN+rVV10": {"on_each_member's_sign": {"agree": 3, "disagree": 0}, "on_each_pair's_order": {"agree": 3, "disagree": 0}, "mean_difference": -4.1, "mean_absolute_difference_as_percent_of_the_mean_size": 10.7, "mean_absolute_difference_in_changes_between_members_as_percent_of_their_mean_size": 10.5}, "LDA against r²SCAN+rVV10": {"on_each_member's_sign": {"agree": 3, "disagree": 0}, "on_each_pair's_order": {"agree": 2, "disagree": 0, "too_close_to_tell": 1}, "mean_difference": -2.73, "mean_absolute_difference_as_percent_of_the_mean_size": 7.1, "mean_absolute_difference_in_changes_between_members_as_percent_of_their_mean_size": 78.9}}}, {"quantity": "the permittivity between fields of ±1 MV/cm normal to the layers", "methods_and_checks": ["DFT in VASP at 0 K, in small ordered cells, from structures that the learned potential PET-MAD proposed. Each functional has its own relaxations. Of the checks against measurements that bear on such cells, r²SCAN+rVV10 passed none and missed 1, as the members' records say. None was of a superlattice."], "members": [{"member": "(001)", "r²SCAN+rVV10": 25.9, "PBEsol": 29.0, "LDA": 27.8}, {"member": "(110)", "r²SCAN+rVV10": 29.0, "PBEsol": 32.5, "LDA": 29.8}, {"member": "(111)", "r²SCAN+rVV10": 29.1, "PBEsol": 32.3, "LDA": 29.0}], "agreement": {"margin": 0.9, "all methods": {"on_each_member's_sign": {"agree": 3, "disagree": 0}, "on_each_pair's_order": {"agree": 2, "disagree": 0, "too_close_to_tell": 1}}, "PBEsol against r²SCAN+rVV10": {"on_each_member's_sign": {"agree": 3, "disagree": 0}, "on_each_pair's_order": {"agree": 2, "disagree": 0, "too_close_to_tell": 1}, "mean_difference": 3.27, "mean_absolute_difference_as_percent_of_the_mean_size": 11.7, "mean_absolute_difference_in_changes_between_members_as_percent_of_their_mean_size": 12.5}, "LDA against r²SCAN+rVV10": {"on_each_member's_sign": {"agree": 3, "disagree": 0}, "on_each_pair's_order": {"agree": 2, "disagree": 0, "too_close_to_tell": 1}, "mean_difference": 0.867, "mean_absolute_difference_as_percent_of_the_mean_size": 3.3, "mean_absolute_difference_in_changes_between_members_as_percent_of_their_mean_size": 62.5}}}, {"quantity": "the gap, in eV", "methods_and_checks": ["DFT in VASP at 0 K, in small ordered cells, from structures that the learned potential PET-MAD proposed. Each functional has its own relaxations, but for the hybrids and any G₀W₀, which are on the r²SCAN+rVV10 structures. Of the checks against measurements that bear on such cells, HSE06 passed 1 and missed none, as the members' records say. None was of a superlattice."], "members": [{"member": "(001)", "r²SCAN+rVV10": 2.88, "PBEsol": 2.26, "LDA": 2.49, "HSE06": 3.9, "dielectric-dependent hybrid": 4.12}, {"member": "(110)", "r²SCAN+rVV10": 3.13, "PBEsol": 2.58, "LDA": 2.81, "HSE06": 4.19, "dielectric-dependent hybrid": 4.41}, {"member": "(111)", "r²SCAN+rVV10": 3.44, "PBEsol": 3.01, "LDA": 3.16, "HSE06": 4.57, "dielectric-dependent hybrid": 4.73}], "agreement": {"margin": 0.02, "all methods": {"on_each_member's_sign": {"agree": 3, "disagree": 0}, "on_each_pair's_order": {"agree": 3, "disagree": 0}}, "PBEsol against r²SCAN+rVV10": {"on_each_member's_sign": {"agree": 3, "disagree": 0}, "on_each_pair's_order": {"agree": 3, "disagree": 0}, "mean_difference": -0.533, "mean_absolute_difference_as_percent_of_the_mean_size": 16.9, "mean_absolute_difference_in_changes_between_members_as_percent_of_their_mean_size": 33.9}, "LDA against r²SCAN+rVV10": {"on_each_member's_sign": {"agree": 3, "disagree": 0}, "on_each_pair's_order": {"agree": 3, "disagree": 0}, "mean_difference": -0.33, "mean_absolute_difference_as_percent_of_the_mean_size": 10.5, "mean_absolute_difference_in_changes_between_members_as_percent_of_their_mean_size": 19.6}, "HSE06 against r²SCAN+rVV10": {"on_each_member's_sign": {"agree": 3, "disagree": 0}, "on_each_pair's_order": {"agree": 3, "disagree": 0}, "mean_difference": 1.07, "mean_absolute_difference_as_percent_of_the_mean_size": 34.0, "mean_absolute_difference_in_changes_between_members_as_percent_of_their_mean_size": 19.6}, "dielectric-dependent hybrid against r²SCAN+rVV10": {"on_each_member's_sign": {"agree": 3, "disagree": 0}, "on_each_pair's_order": {"agree": 3, "disagree": 0}, "mean_difference": 1.27, "mean_absolute_difference_as_percent_of_the_mean_size": 40.3, "mean_absolute_difference_in_changes_between_members_as_percent_of_their_mean_size": 8.9}}}]}